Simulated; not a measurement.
{"series": "SiH3Br* → SiH2Br* + H*, on the clean faces of conductors", "what_changes": "the face", "about": "These values are gathered from the members' own records, and the series may have further members that aren't given here. A pair of members is compared in the methods that have both. The methods disagree on it if two put it in opposite orders, each by more than any stated margin, and it's otherwise too close to tell if one is within that margin. Signs are counted likewise. A percentage is null where the mean size is within the margin. Agreement between methods doesn't show that they're right.", "quantities": [{"quantity": "the reaction's energy, in eV", "methods_and_checks": ["Plane-wave PAW DFT. rev-vdW-DF2 made the structures and vibrations, from starts that learned potentials proposed, and r²SCAN+rVV10, optB88-vdW and RPBE are single points on those structures. optB88-vdW is close kin to rev-vdW-DF2, so their agreement shows little, and RPBE has no dispersion, so it binds large fragments too weakly. A star marks what is adsorbed. Each fragment is alone in its cell on a clean face, where a film that grows is crowded and rough. Energies are electronic, with no zero-point energy unless they say so. Against 9 binding energies of H, O and small molecules on Ru, Rh and Ir, derived from measurements, the mean absolute error was 0.33 eV (29% of the mean size) in rev-vdW-DF2, 0.49 (43%) in r²SCAN+rVV10, 0.33 (29%) in optB88-vdW and 0.29 (25%) in RPBE. In rev-vdW-DF2, all of them were too strong. RPBE's error is mostly that of NH₃ and two alkanes, which it binds too weakly or not at all. In rev-vdW-DF2, 7 differences between them of over 0.2 eV (0.61 on average) were 25% off, and 100% had the right sign. So rev-vdW-DF2 missed our pass mark (0.2 eV and 25%, with differences under 50% off and 85% right in sign). Trends between faces are barely tested. No measured case had a halogen, a precursor or a large ligand, or was on Mo or a compound."], "members": [{"member": "C49-TiSi₂(021)", "note": "SiH3Br* is taken as it lands from the gas, with no full bond from its Si to the slab. A form with one may be much lower, and may be the one in which it lands on another face.", "rev-vdW-DF2": -1.11, "r²SCAN+rVV10": -1.29, "optB88-vdW": -1.05, "RPBE": -0.99}, {"member": "C54-TiSi₂(111)", "note": "SiH3Br* is taken as it lands from the gas, with no full bond from its Si to the slab. A form with one may be much lower, and may be the one in which it lands on another face. SiH3Br* has a pose 0.31 eV lower in rev-vdW-DF2 that counts as broken, though its Si–H distance is only 2.02 Å, so its energy depends on where a bond is taken to end.", "rev-vdW-DF2": -0.64, "r²SCAN+rVV10": -0.62, "optB88-vdW": -0.5, "RPBE": -0.36}, {"member": "C54-TiSi₂(131)", "rev-vdW-DF2": -0.33, "r²SCAN+rVV10": -0.28, "optB88-vdW": -0.31, "RPBE": -0.26}, {"member": "HfSi(210)", "rev-vdW-DF2": 0.03, "r²SCAN+rVV10": 0.09, "optB88-vdW": 0.02, "RPBE": 0.06}, {"member": "Mo(110)", "rev-vdW-DF2": -0.41, "r²SCAN+rVV10": -0.43, "optB88-vdW": -0.42, "RPBE": -0.41}, {"member": "Mo(111)", "rev-vdW-DF2": -0.69, "r²SCAN+rVV10": -0.79, "optB88-vdW": -0.7, "RPBE": -0.73}, {"member": "Mo₃Si(110)", "rev-vdW-DF2": 0.22, "r²SCAN+rVV10": 0.28, "optB88-vdW": 0.24, "RPBE": 0.27}, {"member": "Mo₅Si₃(110)", "rev-vdW-DF2": -0.75, "r²SCAN+rVV10": -0.76, "optB88-vdW": -0.8, "RPBE": -0.74}, {"member": "NbSi₂(10-12)", "rev-vdW-DF2": -0.54, "r²SCAN+rVV10": -0.64, "optB88-vdW": -0.47, "RPBE": -0.47}, {"member": "ScSi(010)", "note": "SiH2Br* is 0.57 eV higher in rev-vdW-DF2 in the lowest pose found with no bond past the usual limit.", "rev-vdW-DF2": -0.67, "r²SCAN+rVV10": -0.68, "optB88-vdW": -0.68, "RPBE": -0.6}, {"member": "TaSi₂(10-12)", "note": "SiH3Br* is taken as it lands from the gas, with no full bond from its Si to the slab. A form with one may be much lower, and may be the one in which it lands on another face.", "rev-vdW-DF2": -1.09, "r²SCAN+rVV10": -1.25, "optB88-vdW": -0.78, "RPBE": -0.72}, {"member": "TiSi(210)", "rev-vdW-DF2": 0.02, "r²SCAN+rVV10": 0.06, "optB88-vdW": 0.01, "RPBE": 0.05}, {"member": "W(110)", "rev-vdW-DF2": -0.4, "r²SCAN+rVV10": -0.45, "optB88-vdW": -0.4, "RPBE": -0.42}, {"member": "ZrSi₂(021)", "note": "SiH3Br* is taken as it lands from the gas, with no full bond from its Si to the slab. A form with one may be much lower, and may be the one in which it lands on another face.", "rev-vdW-DF2": -1.24, "r²SCAN+rVV10": -1.42, "optB88-vdW": -1.17, "RPBE": -1.08}, {"member": "hexagonal MoSi₂(10-11)", "note": "SiH3Br* is taken as it lands from the gas, with no full bond from its Si to the slab. A form with one may be much lower, and may be the one in which it lands on another face.", "rev-vdW-DF2": -0.85, "r²SCAN+rVV10": -0.96, "optB88-vdW": -0.7}, {"member": "tetragonal MoSi₂(110)", "rev-vdW-DF2": 0.11, "r²SCAN+rVV10": 0.16, "optB88-vdW": 0.07, "RPBE": 0.12}, {"member": "tetragonal MoSi₂(112)", "note": "SiH3Br* is taken as it lands from the gas, with no full bond from its Si to the slab. A form with one may be much lower, and may be the one in which it lands on another face.", "rev-vdW-DF2": -1.09, "r²SCAN+rVV10": -1.24, "optB88-vdW": -1.09, "RPBE": -1.1}, {"member": "tetragonal WSi₂(112)", "note": "SiH3Br* is taken as it lands from the gas, with no full bond from its Si to the slab. A form with one may be much lower, and may be the one in which it lands on another face.", "rev-vdW-DF2": -1.18, "r²SCAN+rVV10": -1.35, "optB88-vdW": -1.17, "RPBE": -1.2}]}, {"quantity": "the barrier, as the rise from the reactants to the highest of them, the top and the products, in eV", "methods_and_checks": ["Plane-wave PAW DFT. rev-vdW-DF2 made the structures and vibrations, from starts that learned potentials proposed, and r²SCAN+rVV10, optB88-vdW and RPBE are single points on those structures. optB88-vdW is close kin to rev-vdW-DF2, so their agreement shows little, and RPBE has no dispersion, so it binds large fragments too weakly. A star marks what is adsorbed. Each fragment is alone in its cell on a clean face, where a film that grows is crowded and rough. Energies are electronic, with no zero-point energy unless they say so. Against 15 barriers of small molecules on Ru, Rh, Ir and NiAl, derived from measurements (three are those of functionals that match molecular beams, one of them RPBE), the mean absolute error was 0.41 eV (46% of the mean size) in rev-vdW-DF2, 0.50 (55%) in r²SCAN+rVV10, 0.35 (39%) in optB88-vdW and 0.16 (18%) in RPBE. On average rev-vdW-DF2 put the 7 from the gas 0.56 eV (77%) too low, the 5 splittings on the surface 0.29 eV (31%) too low and the 3 recombinations 0.28 eV (22%) too high. In rev-vdW-DF2, 29 differences between them of over 0.2 eV (0.87 on average) were 58% off, and 86% had the right sign. So rev-vdW-DF2 missed our pass mark (0.2 eV and 25%, with differences under 50% off and 85% right in sign). RPBE met it. Trends between faces are barely tested. No measured case had a halogen, a precursor or a large ligand, or was on Mo or a silicide."], "members": [{"member": "C49-TiSi₂(021)", "note": "SiH3Br* is taken as it lands from the gas, with no full bond from its Si to the slab. A form with one may be much lower, and may be the one in which it lands on another face. On a rigid slab the saddle has no imaginary mode, so its lowest one is left out of the rates.", "rev-vdW-DF2": 0.02, "r²SCAN+rVV10": 0.01, "optB88-vdW": 0.07, "RPBE": 0.1}, {"member": "C54-TiSi₂(111)", "note": "The saddle's mode hardly changes the reacting Si–H distance, so it's mainly another motion, such as a turn, a slide or an approach to the slab. SiH3Br* is taken as it lands from the gas, with no full bond from its Si to the slab. A form with one may be much lower, and may be the one in which it lands on another face. SiH3Br* has a pose 0.31 eV lower in rev-vdW-DF2 that counts as broken, though its Si–H distance is only 2.02 Å, so its energy depends on where a bond is taken to end.", "rev-vdW-DF2": 0.03, "r²SCAN+rVV10": 0.05, "optB88-vdW": 0.22, "RPBE": 0.33}, {"member": "C54-TiSi₂(131)", "note": "On PET-MAD the molecule broke as it landed in 16 of 40 tries, so it probably also has a faster way to split than this one.", "rev-vdW-DF2": 0.02, "r²SCAN+rVV10": 0.01, "optB88-vdW": 0.04, "RPBE": 0.02}, {"member": "HfSi(210)", "note": "On PET-MAD the molecule broke as it landed in 11 of 40 tries, so it probably also has a faster way to split than this one.", "r²SCAN+rVV10": 0.4, "optB88-vdW": 0.32, "RPBE": 0.31}, {"member": "Mo(110)", "note": "In DFT a rough band between a minimum of the reactants and one of the products showed no saddle above both, so the top is the highest minimum on it. On PET-MAD the molecule broke as it landed in 39 of 40 tries, so it probably also has a faster way to split than this one.", "rev-vdW-DF2": 0.0, "r²SCAN+rVV10": 0.0, "optB88-vdW": 0.0, "RPBE": 0.0}, {"member": "Mo(111)", "note": "On PET-MAD the molecule broke as it landed in 36 of 40 tries, so it probably also has a faster way to split than this one.", "rev-vdW-DF2": 0.03, "r²SCAN+rVV10": 0.04, "optB88-vdW": 0.02, "RPBE": 0.03}, {"member": "Mo₃Si(110)", "note": "On PET-MAD the molecule broke as it landed in 5 of 40 tries, so it probably also has a faster way to split than this one.", "rev-vdW-DF2": 0.22, "r²SCAN+rVV10": 0.28, "optB88-vdW": 0.24, "RPBE": 0.27}, {"member": "Mo₅Si₃(110)", "note": "On PET-MAD the molecule broke as it landed in 11 of 40 tries, so it probably also has a faster way to split than this one.", "rev-vdW-DF2": 0.0, "r²SCAN+rVV10": 0.0, "optB88-vdW": 0.0, "RPBE": 0.0}, {"member": "NbSi₂(10-12)", "note": "On PET-MAD the molecule broke as it landed in 8 of 40 tries, so it probably also has a faster way to split than this one.", "rev-vdW-DF2": 0.0, "r²SCAN+rVV10": 0.0, "optB88-vdW": 0.0, "RPBE": 0.02}, {"member": "ScSi(010)", "note": "In DFT a rough band between a minimum of the reactants and one of the products showed no saddle above both, so the top is the highest minimum on it. SiH2Br* is 0.57 eV higher in rev-vdW-DF2 in the lowest pose found with no bond past the usual limit. On PET-MAD the molecule broke as it landed in 32 of 40 tries, so it probably also has a faster way to split than this one.", "rev-vdW-DF2": 0.0, "r²SCAN+rVV10": 0.0, "optB88-vdW": 0.0, "RPBE": 0.0}, {"member": "TaSi₂(10-12)", "note": "SiH3Br* is taken as it lands from the gas, with no full bond from its Si to the slab. A form with one may be much lower, and may be the one in which it lands on another face. On PET-MAD the molecule broke as it landed in 12 of 40 tries, so it probably also has a faster way to split than this one.", "r²SCAN+rVV10": 0.56, "optB88-vdW": 0.61, "RPBE": 0.85}, {"member": "TiSi(210)", "note": "On PET-MAD the molecule broke as it landed in 6 of 40 tries, so it probably also has a faster way to split than this one.", "rev-vdW-DF2": 0.18, "r²SCAN+rVV10": 0.23, "optB88-vdW": 0.19, "RPBE": 0.18}, {"member": "W(110)", "note": "On PET-MAD the molecule broke as it landed in 33 of 40 tries, so it probably also has a faster way to split than this one.", "rev-vdW-DF2": 0.01, "r²SCAN+rVV10": 0.02, "optB88-vdW": 0.02, "RPBE": 0.02}, {"member": "ZrSi₂(021)", "note": "SiH3Br* is taken as it lands from the gas, with no full bond from its Si to the slab. A form with one may be much lower, and may be the one in which it lands on another face.", "rev-vdW-DF2": 0.19, "r²SCAN+rVV10": 0.2, "optB88-vdW": 0.23, "RPBE": 0.24}, {"member": "hexagonal MoSi₂(10-11)", "note": "The saddle's mode hardly changes the reacting Si–H distance, so it's mainly another motion, such as a turn, a slide or an approach to the slab. Further bonds part past its top. SiH3Br* is taken as it lands from the gas, with no full bond from its Si to the slab. A form with one may be much lower, and may be the one in which it lands on another face.", "rev-vdW-DF2": 0.21, "r²SCAN+rVV10": 0.22, "optB88-vdW": 0.25, "RPBE": 0.34}, {"member": "tetragonal MoSi₂(110)", "note": "The saddle's mode hardly changes the reacting Si–H distance, so it's mainly another motion, such as a turn, a slide or an approach to the slab. Further bonds part past its top. On PET-MAD the molecule broke as it landed in 15 of 40 tries, so it probably also has a faster way to split than this one.", "r²SCAN+rVV10": 0.59, "optB88-vdW": 0.54, "RPBE": 0.55}, {"member": "tetragonal MoSi₂(112)", "note": "SiH3Br* is taken as it lands from the gas, with no full bond from its Si to the slab. A form with one may be much lower, and may be the one in which it lands on another face.", "rev-vdW-DF2": 0.42, "r²SCAN+rVV10": 0.37}, {"member": "tetragonal WSi₂(112)", "note": "SiH3Br* is taken as it lands from the gas, with no full bond from its Si to the slab. A form with one may be much lower, and may be the one in which it lands on another face.", "r²SCAN+rVV10": 0.4, "optB88-vdW": 0.55}]}]}